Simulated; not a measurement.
{"formula": "YS2Br2", "space_group": "P-1", "property": "one free layer's structure and bands, and the energy to peel it off the crystal", "method": {"name": "r²SCAN+rVV10, with HSE06 for the gap that is marked so", "program": "dft", "known_error": "In our tests its exfoliation energies lay within the wide scatter of measurements for three crystals and 35% under the one measurement for a fourth, the gaps of 11 monolayers were on average a fifth narrower than tunnelling spectra give on a substrate (which itself narrows them), and the ionisation energies of three dichalcogenides were within 0.15 eV of the usual values on a substrate, so that with the narrow gaps their affinities came out 0.4 to 0.6 eV too large, while wide-gap BN's ionisation energy was 1.5 eV too small. Those tests were all without HSE06."}, "notes": ["Here k is in the reciprocal vectors of the layer's cell.", "The layer's values leave out spin–orbit coupling.", "The shortest contact between the crystal's layers is S–Br.", "The layer was relaxed with about 14 Å of vacuum between its images, keeping its symmetry, and wasn't tested for distortions or unstable vibrations. Its cell is converged to about 0.3% by its stress, with any steps made between relaxations in fixed cells.", "The space group and the ground state are the bulk crystal's, as are the sizes of the errors in the later notes, though their warnings about the method hold for the layer too.", "The remaining notes are on the crystal's structure and ground state.", "The gap in r²SCAN+rVV10 is typically 20 to 30% too narrow, by our tests."], "caution": "Some of these results are doubtful; see the notes after them.", "structure": {"free_layer": {"layer_group_in_its_standard_setting": "c2/m11", "cell": {"a": 7.302, "b": 7.619, "gamma": 118.63}, "columns": ["element", "x", "y", "height_Å"], "atoms": [["Y", 0.1688, 0.3376, 0.0], ["Y", 0.8312, 0.6624, 0.0], ["S", 0.9786, 0.0, -1.713], ["S", 0.7718, 0.0, -0.424], ["S", 0.2282, 0.0, 0.424], ["S", 0.0214, 0.0, 1.713], ["Br", 0.0613, 0.5508, -1.803], ["Br", 0.5105, 0.4492, -1.803], ["Br", 0.4895, 0.5508, 1.803], ["Br", 0.9387, 0.4492, 1.803]], "relaxed_in": "r²SCAN+rVV10"}, "bulk_crystal": {"cell": {"a": 7.267, "b": 7.616, "c": 7.511, "alpha": 117.7, "beta": 88.95, "gamma": 118.51}, "sites": [["Y", "2i", 0.1656, 0.3327, -0.0017], ["S", "2i", 0.0487, 0.1575, 0.2689], ["S", "2i", 0.2134, 0.9632, 0.9359], ["Br", "2i", 0.1464, 0.7192, 0.2787], ["Br", "2i", 0.4129, 0.3918, 0.7202]], "relaxed_in": "r²SCAN+rVV10", "starting_structure": "a calculated one from the Open Quantum Materials Database"}}, "values": {"exfoliation_energy_meV_per_Å2": 10.8, "exfoliation_energy_meV_per_atom": 53, "layer_band_gap_eV": 1.73, "layer_gap_is_direct": null, "layer_least_direct_gap_eV": 1.78, "layer_least_direct_gap_at": "Γ", "layer_band_gap_hse06_eV": 2.44, "layer_ionisation_energy_eV": 6.71, "layer_electron_affinity_eV": 4.98, "layer_magnetic_order": "none", "layer_thickness_between_outermost_nuclei_Å": 3.61, "layer_strain_when_freed_percent": {"least": -0.1, "greatest": 0.5}, "layer_spacing_in_the_crystal_Å": 6.42, "shortest_contact_between_layers_Å": 3.45}, "ground_state": {"method": "r²SCAN+rVV10", "program": "dft", "energy_above_hull_meV_per_atom": 57, "magnetic_order": "none"}, "notes_on_the_results": {"notes": ["The layer's gap comes out indirect, with its valence top at a point near k = (0.52, −0.26) and its conduction bottom at Γ, but by under 0.1 eV, too little for the method to settle.", "In HSE06, by the DFT code, at the same positions and without spin–orbit coupling, the layer's gap is 2.44 eV, direct or nearly so. The crystal's gap in HSE06 is 2.40 eV."]}, "run_times": {"this_property": ["r²SCAN+rVV10 single point, 6 runs (10 atoms, 80 k-points): 6 to 10 s each on 16 vCPUs (Intel Xeon), summing to 46 s.", "r²SCAN+rVV10 single point, 2 runs (10 atoms, 16 k-points, cell with vacuum): 12 to 16 s each on 4 vCPUs (Intel Xeon).", "r²SCAN+rVV10 relaxation in a fixed cell, 5 runs (10 atoms, 16 k-points, cell with vacuum): from 11 s (5 steps) to 16 s (6 steps) on 16 vCPUs (Intel Xeon), summing to 68 s.", "r²SCAN+rVV10 single point with band energies, 2 runs (10 atoms, 16 k-points, cell with vacuum): 10 s (bands at 20 k-points) and 46 s (bands at 61 k-points) on 16 vCPUs (Intel Xeon).", "HSE06 single point with band energies (10 atoms, 12 k-points, bands at 1 k-point, cell with vacuum): 14 s on 32 vCPUs (Intel Xeon).", "HSE06 single point with band energies (10 atoms, 36 k-points, bands at 6 k-points): 21 s on 16 vCPUs (Intel Xeon).", "Together these used 60 vCPU-minutes."]}}